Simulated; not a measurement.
{"material": "amorphous Si₀.₈In₀.₂O₁.₉ on 4H-SiC", "family": "amorphous insulators on GaN and silicon carbide", "design": {"channel": "4H-SiC", "host": "Si", "guest": "In", "share": 0.2, "nitrogen": 0}, "what": "one cell of amorphous Si₀.₈In₀.₂O₁.₉", "formula": "In8O76Si32", "method": "Quenched from the melt with the learned potential PET-MAD, which also gave the vibrations, and relaxed with its cell in r²SCAN (our DFT code). The gap with vibrations is from one snapshot, so its difference from the gap at rest is noisy. A gap is at Γ. It passes over one filled level for every 20 anions, and up to as many empty ones that are spread over fewer than ten atoms. The optical permittivity is from r²SCAN in VASP.", "check_against_measurements": {"summary": "Barriers for holes were compared with 18 photoemission values from three groups, mostly of simple oxides on GaN. A change of insulator within one group's values was 0.63 eV off, against 1.03 eV for predicting no change, but among the metal oxides alone it was hardly better than predicting no change. Barriers for electrons failed the same check (1.6 eV off, no better than no change), and oxynitrides, the interface's own dipole and the other properties are unchecked.", "properties": {"barrier for holes": {"bar": "missed, with an error in a change of 0.63 eV, where 0.5 was allowed and predicting no change gives 1.03", "least_change_taken_as_resolved": "0.65 eV"}}, "failed": {"barrier for electrons": "an error in a change of 1.63 eV, against a bar of 0.50 and 1.60 for predicting no change"}}, "known_limit": "Against 12 measured cases on GaN and SiC, ten of this method's conduction edges were within about 0.8 eV, as often high as low. MgO's was about 3 eV too low, and that of an oxide of Al and Ti 1.5 eV too high. So a change in the barrier for electrons between insulators was no better than predicting none.", "caveats": ["By our own rule, a cell is partly crystallised if its cations' strongest Bragg peak is over half a perfect crystal's. Glassy ones have 0.15 to 0.4 of it, and some lie between.", "The hybrid's gaps of these glasses can miss those of real films by about 2 eV either way. Silica's is 9.9 eV against a measured 8.9 (Afanas'ev and Stesmans, 2000), and MgO's barriers on GaN are 2.3 eV for holes and 0.1 for electrons, against a measured 1.2 and 2.8 (Supardan and colleagues, 2019)."], "quench_ps": 13.8, "partly_crystallised": false, "density_g_cm3": 2.729, "optical_permittivity_zz": 2.302, "gap_ev": {"r2scan": 3.391, "hse06": 4.561, "dielectric_dependent_pbe0": 7.274, "dielectric_dependent_pbe0_with_vibrations": 7.115}, "cations": {"In": {"anions_around": 4.125, "median_bond_angstrom": 2.032}, "Si": {"anions_around": 4.0, "median_bond_angstrom": 1.618}}, "largest_force_left_ev_angstrom": 0.038, "structure_from_learned_potential": {"lattice_angstrom": [[12.264, 0.0, 0.0], [0.0, 12.264, 0.0], [0.0, 0.0, 12.264]], "sites_fractional": [["O", 0.444, 0.3181, 0.1292], ["O", 0.0021, 0.1674, 0.8037], ["O", 0.0596, 0.8593, 0.5391], ["O", 0.1506, 0.5493, 0.0195], ["O", 0.2507, 0.4162, 0.4678], ["O", 0.7565, 0.114, 0.5003], ["O", 0.3166, 0.6872, 0.0021], ["Si", 0.5911, 0.4646, 0.4734], ["O", 0.5274, 0.5229, 0.1573], ["O", 0.8124, 0.659, 0.1431], ["O", 0.654, 0.6739, 0.9115], ["O", 0.5656, 0.5309, 0.3606], ["O", 0.4968, 0.6934, 0.7566], ["O", 0.2733, 0.8935, 0.9652], ["Si", 0.3555, 0.809, 0.0279], ["O", 0.4756, 0.8345, 0.9843], ["Si", 0.5353, 0.9253, 0.9051], ["Si", 0.155, 0.8463, 0.6404], ["O", 0.0343, 0.0757, 0.4953], ["O", 0.1586, 0.0534, 0.8997], ["O", 0.0873, 0.1515, 0.1008], ["Si", 0.2146, 0.2699, 0.6521], ["Si", 0.2632, 0.7213, 0.4617], ["Si", 0.9529, 0.8949, 0.0894], ["Si", 0.7496, 0.9866, 0.4978], ["O", 0.8, 0.432, 0.9376], ["Si", 0.3952, 0.8044, 0.2738], ["O", 0.3642, 0.6395, 0.4763], ["O", 0.6908, 0.7882, 0.2688], ["In", 0.1791, 0.9959, 0.0592], ["Si", 0.8878, 0.1925, 0.7417], ["Si", 0.2733, 0.5668, 0.9741], ["O", 0.9332, 0.0201, 0.0381], ["O", 0.8274, 0.8867, 0.816], ["O", 0.8782, 0.1632, 0.1901], ["O", 0.0907, 0.5225, 0.231], ["In", 0.8012, 0.6767, 0.9823], ["O", 0.6989, 0.3942, 0.4792], ["O", 0.94, 0.8032, 0.9929], ["O", 0.477, 0.2303, 0.9376], ["Si", 0.8149, 0.9724, 0.7199], ["O", 0.9401, 0.9745, 0.6645], ["In", 0.9672, 0.8018, 0.8243], ["O", 0.9169, 0.2104, 0.6163], ["O", 0.9709, 0.4473, 0.0636], ["In", 0.2927, 0.9835, 0.8102], ["O", 0.3584, 0.488, 0.6418], ["O", 0.9207, 0.2467, 0.0017], ["O", 0.8843, 0.6524, 0.8288], ["Si", 0.4273, 0.2084, 0.0593], ["Si", 0.0058, 0.2057, 0.5185], ["Si", 0.8695, 0.3692, 0.0322], ["In", 0.462, 0.6313, 0.6113], ["O", 0.8859, 0.7107, 0.3408], ["O", 0.2915, 0.1793, 0.065], ["O", 0.951, 0.2677, 0.4194], ["O", 0.5966, 0.5532, 0.5695], ["Si", 0.6174, 0.7301, 0.798], ["O", 0.2948, 0.804, 0.3616], ["O", 0.15, 0.2655, 0.9274], ["Si", 0.9751, 0.9674, 0.5373], ["Si", 0.3581, 0.3938, 0.5359], ["O", 0.3481, 0.4777, 0.0331], ["O", 0.6976, 0.2325, 0.2933], ["O", 0.2792, 0.5466, 0.8424], ["O", 0.8007, 0.0967, 0.764], ["Si", 0.8159, 0.7512, 0.2373], ["In", 0.2086, 0.512, 0.3438], ["O", 0.2129, 0.1708, 0.7421], ["O", 0.4472, 0.0046, 0.8476], ["O", 0.8691, 0.8641, 0.1848], ["O", 0.7746, 0.5, 0.7324], ["O", 0.6604, 0.9379, 0.416], ["Si", 0.5203, 0.3439, 0.8788], ["O", 0.1463, 0.6574, 0.4341], ["In", 0.9754, 0.7032, 0.4742], ["O", 0.7116, 0.7048, 0.7063], ["Si", 0.9486, 0.1439, 0.0821], ["O", 0.491, 0.8878, 0.3063], ["O", 0.1174, 0.2572, 0.5672], ["Si", 0.6089, 0.059, 0.0978], ["O", 0.4816, 0.101, 0.1111], ["O", 0.9017, 0.6491, 0.6135], ["O", 0.8714, 0.9306, 0.4654], ["O", 0.839, 0.3042, 0.7833], ["O", 0.545, 0.4293, 0.9748], ["Si", 0.4734, 0.5603, 0.2729], ["O", 0.0764, 0.8997, 0.1368], ["O", 0.6332, 0.3465, 0.8103], ["Si", 0.125, 0.1674, 0.8415], ["O", 0.2052, 0.9607, 0.6755], ["Si", 0.0915, 0.4728, 0.1114], ["O", 0.3402, 0.8409, 0.1564], ["O", 0.4139, 0.3788, 0.8092], ["O", 0.4779, 0.3905, 0.488], ["O", 0.1603, 0.3561, 0.1213], ["O", 0.6437, 0.9865, 0.2008], ["Si", 0.6231, 0.898, 0.297], ["Si", 0.7583, 0.2281, 0.1819], ["Si", 0.313, 0.4482, 0.7622], ["Si", 0.1747, 0.2466, 0.0549], ["O", 0.6164, 0.9936, 0.984], ["In", 0.7813, 0.2624, 0.4328], ["O", 0.1051, 0.7809, 0.7418], ["O", 0.3336, 0.2767, 0.5968], ["O", 0.7882, 0.3485, 0.1328], ["O", 0.205, 0.378, 0.7307], ["O", 0.3567, 0.5026, 0.2747], ["O", 0.7299, 0.943, 0.6231], ["Si", 0.8171, 0.6247, 0.7123], ["Si", 0.4662, 0.4405, 0.0794], ["O", 0.2501, 0.7786, 0.5799], ["O", 0.6878, 0.1641, 0.0883], ["Si", 0.7563, 0.3992, 0.8142], ["O", 0.4548, 0.6904, 0.2598], ["O", 0.606, 0.8622, 0.8154]]}, "structure_after_r2scan": {"lattice_angstrom": [[11.746, -0.005, -0.181], [-0.005, 12.606, 0.202], [-0.181, 0.202, 12.472]], "sites_fractional": [["O", 0.4499, 0.3097, 0.1262], ["O", 0.0007, 0.1783, 0.7954], ["O", 0.053, 0.8653, 0.5372], ["O", 0.1467, 0.5413, 0.0228], ["O", 0.2455, 0.4279, 0.4818], ["O", 0.724, 0.1172, 0.4948], ["O", 0.3102, 0.6809, 0.9936], ["Si", 0.6017, 0.4748, 0.4737], ["O", 0.5321, 0.5083, 0.1633], ["O", 0.8122, 0.6673, 0.1499], ["O", 0.6565, 0.6786, 0.9194], ["O", 0.5728, 0.5395, 0.361], ["O", 0.4926, 0.6918, 0.7613], ["O", 0.2584, 0.8841, 0.9544], ["Si", 0.344, 0.8003, 0.02], ["O", 0.4712, 0.8286, 0.9867], ["Si", 0.5345, 0.921, 0.9144], ["Si", 0.1595, 0.8534, 0.6331], ["O", 0.0367, 0.0774, 0.4917], ["O", 0.1582, 0.0582, 0.8971], ["O", 0.0905, 0.1473, 0.098], ["Si", 0.2175, 0.2736, 0.6533], ["Si", 0.2658, 0.7199, 0.4619], ["Si", 0.9581, 0.8996, 0.0913], ["Si", 0.7305, 0.9929, 0.4986], ["O", 0.8023, 0.4153, 0.9273], ["Si", 0.3878, 0.7913, 0.2608], ["O", 0.3727, 0.6436, 0.4841], ["O", 0.695, 0.7907, 0.2799], ["In", 0.1941, 0.9994, 0.0551], ["Si", 0.8816, 0.1973, 0.729], ["Si", 0.2701, 0.5613, 0.9725], ["O", 0.925, 0.0207, 0.0426], ["O", 0.8321, 0.8966, 0.8136], ["O", 0.8857, 0.1633, 0.1933], ["O", 0.09, 0.5074, 0.2296], ["In", 0.8103, 0.6895, 0.9912], ["O", 0.7085, 0.3981, 0.4747], ["O", 0.9466, 0.8128, 0.9951], ["O", 0.4869, 0.2283, 0.9402], ["Si", 0.8131, 0.9802, 0.7166], ["O", 0.9396, 0.983, 0.6589], ["In", 0.9753, 0.8096, 0.8275], ["O", 0.9096, 0.2041, 0.6041], ["O", 0.9684, 0.4339, 0.0649], ["In", 0.2874, 0.9826, 0.8071], ["O", 0.3649, 0.4911, 0.6525], ["O", 0.9167, 0.2385, 0.9999], ["O", 0.8915, 0.662, 0.8381], ["Si", 0.4355, 0.2034, 0.0583], ["Si", 0.0058, 0.2028, 0.5125], ["Si", 0.8665, 0.3571, 0.0282], ["In", 0.4782, 0.6293, 0.6172], ["O", 0.898, 0.714, 0.3438], ["O", 0.2955, 0.1734, 0.0621], ["O", 0.9473, 0.2639, 0.4127], ["O", 0.6174, 0.5607, 0.5658], ["Si", 0.6151, 0.7342, 0.8065], ["O", 0.2899, 0.7879, 0.3509], ["O", 0.1509, 0.2652, 0.9267], ["Si", 0.9704, 0.9739, 0.5339], ["Si", 0.3611, 0.405, 0.547], ["O", 0.3531, 0.4763, 0.0322], ["O", 0.6924, 0.2293, 0.2867], ["O", 0.2667, 0.5414, 0.8433], ["O", 0.7955, 0.1011, 0.7562], ["Si", 0.8213, 0.7547, 0.2418], ["In", 0.2038, 0.5154, 0.3509], ["O", 0.2202, 0.1775, 0.7456], ["O", 0.4442, 0.0063, 0.8633], ["O", 0.8755, 0.8633, 0.1855], ["O", 0.7771, 0.5107, 0.7398], ["O", 0.6406, 0.9334, 0.4215], ["Si", 0.5204, 0.3435, 0.8829], ["O", 0.1443, 0.6544, 0.4413], ["In", 0.9752, 0.7047, 0.4855], ["O", 0.7102, 0.7116, 0.716], ["Si", 0.9473, 0.1395, 0.0836], ["O", 0.4837, 0.8766, 0.2907], ["O", 0.1204, 0.2532, 0.5649], ["Si", 0.6152, 0.0488, 0.1018], ["O", 0.4844, 0.0933, 0.1092], ["O", 0.905, 0.6583, 0.6257], ["O", 0.8579, 0.9466, 0.4639], ["O", 0.8314, 0.3098, 0.7559], ["O", 0.5542, 0.4216, 0.9786], ["Si", 0.4752, 0.5561, 0.2695], ["O", 0.0876, 0.9092, 0.1371], ["O", 0.6253, 0.3551, 0.8026], ["Si", 0.1275, 0.1732, 0.8404], ["O", 0.2136, 0.9655, 0.6631], ["Si", 0.0935, 0.4609, 0.1133], ["O", 0.3258, 0.8297, 0.1455], ["O", 0.4013, 0.3763, 0.8236], ["O", 0.4827, 0.4079, 0.4964], ["O", 0.1671, 0.348, 0.1187], ["O", 0.6505, 0.9846, 0.2105], ["Si", 0.62, 0.8945, 0.3008], ["Si", 0.7588, 0.2222, 0.1809], ["Si", 0.3052, 0.4496, 0.7652], ["Si", 0.176, 0.2432, 0.0532], ["O", 0.6232, 0.9784, 0.9965], ["In", 0.7707, 0.2596, 0.4299], ["O", 0.1134, 0.7929, 0.7386], ["O", 0.3424, 0.2874, 0.6048], ["O", 0.7799, 0.3385, 0.1241], ["O", 0.1966, 0.3799, 0.7235], ["O", 0.3549, 0.4993, 0.282], ["O", 0.7199, 0.9501, 0.624], ["Si", 0.8202, 0.6328, 0.7236], ["Si", 0.4736, 0.4315, 0.0805], ["O", 0.2515, 0.7868, 0.5695], ["O", 0.6939, 0.1527, 0.0884], ["Si", 0.7562, 0.4006, 0.8048], ["O", 0.4507, 0.6816, 0.2429], ["O", 0.6004, 0.8621, 0.8221]]}, "run_times": ["r²SCAN and HSE06 on the channel's crystal in our DFT code (8 atoms): 8 s on 16 vCPUs (Intel Xeon).", "melt, quench and vibrations of the glass with PET-MAD, 6 runs (116 atoms): 4,463 to 4,695 s each on 4 vCPUs (AMD EPYC).", "r²SCAN relaxation of the glass in our DFT code, 6 runs (116 atoms): 132 to 743 s each on 16 vCPUs (AMD EPYC, Intel Xeon).", "levels of the glass in our DFT code, once with HSE06 and twice with dielectric-dependent PBE0, 6 runs (116 atoms): 223 to 407 s each on 16 vCPUs (AMD EPYC).", "melt and quench of the insulator on the channel with PET-MAD, 10 runs (296 atoms): 887 to 1,722 s each on 16 vCPUs (AMD EPYC, Intel Xeon).", "r²SCAN relaxation of the stack in our DFT code, 10 runs (392 atoms): 212 to 530 s each on 16 vCPUs (AMD EPYC, Intel Xeon)."]}